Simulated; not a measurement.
{"title": "W dissolved in HfB₂", "series": ["Guests in HfB₂, between the sites", "Guests in HfB₂, on the Hf site", "W in conducting borides, oxides and phosphides, between the sites", "W in conducting borides, oxides and phosphides, on a metal's site"], "method": "Plane-wave PAW DFT in our DFT code, in a neutral periodic cell of the ideal crystal, of fixed size, at 0 K, with no zero-point energy or spin–orbit coupling. The learned potentials PET-MAD-S 1.6 and PET-OMat-S 1.0 proposed starting structures, and give none of the values. r²SCAN relaxed them with quicker settings: a 2×2×2 k-mesh, a smearing of 0.2 eV, coarser grids, larger cores for a host's late metals, and plane waves that fade out around 390 eV. r²SCAN's energies are single points at those structures, on a 5×5×5 mesh (interpolated from a coarser one) with that cutoff at 390 eV and a search for lower electronic and magnetic states, and are extrapolated from a smearing of 0.1 eV to none. PBEsol, RPBE and optB86b-vdW gave single points on the coarse mesh, with spin only where r²SCAN has moments and with those structures stretched to each one's own lattice, and take r²SCAN's correction for the mesh.", "definitions": "A solution energy is that of putting one guest atom in the crystal, and is positive where that costs energy. The guest comes from body-centred cubic W. A removed host atom goes to a reservoir at either of two limits. Each is where the host meets that pure element (hexagonal close-packed Hf; α-rhombohedral B) or, if that comes first, where the other element's vacancies cost nothing. Each method has its own limits, which are named as in r²SCAN. These are outer bounds, which ignore antisites, the host's other compounds and any that the guest would form. A relaxation volume is by how much the defect would swell the crystal at a fixed shape (which the bulk modulus also assumes), from the cell's pressure. The strain energy is roughly what that swelling would take off the solution energy, and hasn't been taken off. A route's highest saddle includes the making of any vacancy, and so is its activation energy in equilibrium, along its easiest direction. Routes and sites that aren't listed aren't compared, and may be lower.", "known_errors": "These solution energies haven't been checked against measurements. Interstitials' barriers in compounds haven't been checked against measurements. In compounds, activation energies were on average 51% off the measured ones, and 9 of 10 were too high. That misses our mark for the values. In tests, a final mesh 1.6 times as dense moved 9 solution energies by 0.03 eV on average (0.9% of their size, and 0.06 eV at most). Cells of twice the size moved 15 solution energies by 0.05 eV on average (1.4% of their size, and 0.19 eV at most). VASP in our DFT code's place moved 9 solution energies by 0.01 eV on average (0.3% of their size, and 0.03 eV at most).", "doubts": ["Some of these results are doubtful; see the notes after them."], "host": {"name": "HfB₂", "structure": "AlB₂ type", "space_group": "P6/mmm (191)", "r²SCAN lattice constants, Å": [3.137, 3.137, 3.479], "r²SCAN bulk modulus, GPa": 258, "supercell": "192 sites, at least 12.55 Å from their images", "formation energy, eV per atom": {"r²SCAN": -1.07, "PBEsol": -1.08, "RPBE": -0.98, "optB86b-vdW": -1.04}, "r²SCAN mean Bader charges, e": {"Hf": 1.7, "B": -0.85}, "r²SCAN chemical potentials, in eV from the pure elements'": {"Hf-rich": {"Hf": 0.0, "B": -1.6}, "B-rich": {"Hf": -3.21, "B": 0.0}}}, "sites": {"on the Hf site": {"solution energy, eV": {"against pure Hf": {"r²SCAN": 2.98, "PBEsol": 2.73, "RPBE": 2.69, "optB86b-vdW": 2.77}, "Hf-rich": {"r²SCAN": 2.98, "PBEsol": 2.73, "RPBE": 2.69, "optB86b-vdW": 2.77}, "B-rich": {"r²SCAN": -0.23, "PBEsol": -0.51, "RPBE": -0.25, "optB86b-vdW": -0.35}}, "agreement": "r²SCAN, PBEsol, RPBE and optB86b-vdW put its value against pure Hf from 2.69 to 2.98 eV, a spread of 10% of r²SCAN's value.", "in r²SCAN": {"guest's nearest atoms' distances, Å": {"B": [2.49, 2.49, 2.49, 2.49, 2.49, 2.49, 2.49, 2.5, 2.5, 2.5, 2.5, 2.5], "Hf": [3.13, 3.13, 3.13, 3.13, 3.13, 3.13]}, "guest's Bader charge, e": 0.98, "guest's Bader volume, Å³": 13.8, "guest's moment, μB": 0.0, "relaxation volume, Å³": -4.5, "those distances in the perfect crystal, Å": {"B": [2.51, 2.51, 2.51, 2.51, 2.51, 2.51, 2.51, 2.51, 2.51, 2.51, 2.51, 2.51], "Hf": [3.14, 3.14, 3.14, 3.14, 3.14, 3.14]}, "guest's distance from the site, Å": 0.0, "largest move of a host atom, Å": 0.02, "strain energy of the fixed cell, eV": 0.01, "atoms around the guest (x y z from it, Å)": "B -1.56 0.90 -1.73; B 0.00 1.80 -1.73; B 1.56 -0.90 -1.73; B 0.00 -1.80 -1.73; B -1.56 0.90 1.73; B 0.00 1.80 1.73; B 0.00 -1.80 1.73; B 1.56 0.90 -1.73; B 1.56 -0.90 1.73; B -1.56 -0.90 -1.73; B -1.56 -0.90 1.73; B 1.56 0.90 1.73; Hf -3.13 0.00 0.00; Hf 1.56 2.71 0.00; Hf -1.56 -2.71 0.00; Hf 3.13 0.00 0.00; Hf -1.56 2.71 0.00; Hf 1.56 -2.71 0.00; Hf 0.00 0.00 -3.48; Hf 0.00 0.00 3.48"}}, "added, as an interstitial": {"solution energy, eV": {"r²SCAN": 13.77, "PBEsol": 13.76, "RPBE": 13.02, "optB86b-vdW": 13.39}, "agreement": "r²SCAN, PBEsol, RPBE and optB86b-vdW put it from 13.02 to 13.77 eV, a spread of 5% of r²SCAN's value.", "in r²SCAN": {"form": "The guest is on a site of B, 0.47 Å from its centre. Empty or shared site: B (2.8 Å from the guest). An atom of B (2.2 Å from the guest) lies off the sites, 1.51 Å from an atom of B. An atom of B (3.2 Å from the guest) lies off the sites, 1.51 Å from an atom of B.", "guest's nearest atoms' distances, Å": {"B": [1.98, 2.19, 2.19, 2.19], "Hf": [2.5, 2.57]}, "guest's moment, μB": 0.0, "relaxation volume, Å³": 31.8, "atoms around the guest (x y z from it, Å)": "B 0.08 -1.87 -0.62; B 1.53 -1.55 0.22; B 1.66 1.42 -0.13; B -1.68 1.40 -0.15; Hf -1.73 -0.41 1.76; Hf 1.72 -0.27 1.89; Hf -1.62 -0.51 -2.03; Hf 1.63 -0.51 -2.03; B -1.58 -2.27 -0.21; Hf -0.01 2.30 1.60; Hf 0.00 2.23 -1.89; B 1.39 -2.83 -0.57; B -3.19 0.45 -0.17; B 3.22 0.52 -0.15; B -0.02 0.49 3.39; B -3.15 -1.36 -0.18; B 3.21 -1.25 -0.13; Hf 0.02 -3.11 1.52", "strain energy of the fixed cell, eV": 0.43}}}, "compared": {"Hf-rich": {"lowest of these sites": {"r²SCAN": "Hf site", "PBEsol": "Hf site", "RPBE": "Hf site", "optB86b-vdW": "Hf site"}, "each route's highest saddle over the guest on its lowest site, eV": {"as an interstitial": {"r²SCAN": 13.22, "PBEsol": 13.24, "RPBE": 12.7, "optB86b-vdW": 12.93}, "by Hf vacancies": {"r²SCAN": 10.99, "PBEsol": 11.75, "RPBE": 10.46, "optB86b-vdW": 11.08}}, "lowest of these routes": {"r²SCAN": "by Hf vacancies", "PBEsol": "by Hf vacancies", "RPBE": "by Hf vacancies", "optB86b-vdW": "by Hf vacancies"}}, "B-rich": {"lowest of these sites": {"r²SCAN": "Hf site", "PBEsol": "Hf site", "RPBE": "Hf site", "optB86b-vdW": "Hf site"}, "each route's highest saddle over the guest on its lowest site, eV": {"as an interstitial": {"r²SCAN": 16.43, "PBEsol": 16.48, "RPBE": 15.63, "optB86b-vdW": 16.06}, "by Hf vacancies": {"r²SCAN": 7.78, "PBEsol": 8.51, "RPBE": 7.53, "optB86b-vdW": 7.96}}, "lowest of these routes": {"r²SCAN": "by Hf vacancies", "PBEsol": "by Hf vacancies", "RPBE": "by Hf vacancies", "optB86b-vdW": "by Hf vacancies"}}}, "notes_on_the_results": {"doubts": ["In r²SCAN the guest and a vacancy on the Hf sites still attract by 0.23 eV when 5.43 Å apart. If that comes from the cell's size, that site's solution, binding and activation energies are off by up to as much.", "The route as an interstitial has doubts, which its own record lists.", "The route by Hf vacancies has doubts, which its own record lists."]}, "run_times": ["r²SCAN relaxation of the perfect supercell, in our DFT code (192 atoms): 156 s on 16 vCPUs (AMD EPYC).", "r²SCAN single points at the full cutoff, on the fine mesh with a search for lower electronic states, and on the coarse mesh, in our DFT code, 9 runs (192 to 193 atoms): 588 to 1,416 s each on 32 vCPUs (AMD EPYC, AMD EPYC 9755, Intel Xeon).", "single points in PBEsol, RPBE, optB86b-vdW, in our DFT code, 3 runs (192 to 193 atoms): 311 to 2,656 s each on 8 vCPUs (AMD EPYC).", "relaxations of a reference crystal or molecule in each functional, in our DFT code, 8 runs (1 to 36 atoms): 4 to 49 s each on 8 vCPUs (AMD EPYC).", "a search for single sites' forms with the learned potential PET-OMat-S 1.0, which only proposes structures (192 atoms): 195 s on 4 vCPUs (AMD EPYC).", "r²SCAN relaxations of one site, in our DFT code (192 atoms): 568 s on 8 vCPUs (AMD EPYC).", "a search for forms and paths with the learned potential PET-OMat-S 1.0, which only proposes structures (193 atoms): 2,652 s on 8 vCPUs (AMD EPYC).", "a stretch of the search for the lowest path, which is many r²SCAN relaxations and elastic bands, in our DFT code, 11 runs (193 atoms): 2,339 to 5,190 s each on 16 vCPUs (AMD EPYC, Intel Xeon).", "single points in HSE06, in our DFT code (193 atoms): 81 s on one H100."]}